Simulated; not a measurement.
{"material": "Al₀.₉₃₇₅Ga₀.₀₆₂₅As/Zn₀.₆₂₅Cd₀.₃₇₅S₀.₅₆₂₅Se₀.₄₃₇₅ on GaAs(110)", "family": "junctions between semiconductors of different families", "design": {"substrate": "GaAs", "face": "110", "first": "Al0.9375Ga0.0625As", "second": "Zn0.625Cd0.375S0.5625Se0.4375"}, "junction": "Al₀.₉₃₇₅Ga₀.₀₆₂₅As/Zn₀.₆₂₅Cd₀.₃₇₅S₀.₅₆₂₅Se₀.₄₃₇₅ on GaAs(110)", "substrate": "GaAs", "face": "110", "method": "VASP. Each layer is strained to the substrate's lattice and relaxed in r²SCAN+rVV10. Its band edges are HSE06's, plus the shift that spin–orbit coupling gives the valence edge in r²SCAN. A superlattice of the two, relaxed in r²SCAN, lines them up. An alloy's conduction edge is the centre of its lowest unfolded valley. Its valence edge comes from the centre of its cell's three top levels, split again by the standard three-band formula, with its parents' calculated splitting under this strain and the cell's own strength of spin–orbit coupling.", "check_against_measurements": {"summary": "Against 14 measured junctions between families, the barrier for holes missed by 0.38 eV on average and by up to 0.75. Ten have germanium or its tin alloy as one side, six of them from one laboratory, and all ten steps came out too large in size. Only two join a III–V to a II–VI, and both came out about 0.2 eV too small. The other two, with silicon and copper chloride, came out 0.6 eV too small, and silicon-rich layers were left out of these rules after that was seen. Ten were measured on (001), where the offset depends on the interface's make-up, and all were calculated on (110). Barriers for electrons missed by 0.34 on average, their changes were no better than predicting none, and the gaps weren't scored.", "properties": {"barrier for holes": {"bar": "missed, with values 0.38 eV off on average against a bar of 0.34, though its error in a change is 0.17 where predicting no change has 0.49", "least_change_taken_as_resolved": "0.65 eV"}}, "failed": {"barrier for electrons": "an error in a change of 0.34 eV, against a bar of 0.17 and 0.33 for predicting no change"}}, "limits": "The atoms are at rest and the interfaces abrupt. Each layer is taken as coherent and uniform, whether or not it could be grown so. This method's gaps are mostly too small, by up to about 0.3 eV in cubic III–V compounds, 0.5 in cubic II–VI ones and 0.9 in ZnO, so it can close a narrow gap that is really open. Real interfaces between families mix and dope each other, which is left out. Against the centre of the top levels in cells of 256 atoms, in r²SCAN without spin–orbit coupling, an alloy's valence edge was mostly within 0.04 eV, but up to 0.12 too low in alloys of very unlike anions, whose highest, partly localised level lay up to 0.18 above it. The small cell also mixes the valleys, so the conduction edge can lie 0.3 eV above the cell's lowest level, and is then uncertain by about 0.1.", "definition": "A barrier is the step in energy that a carrier meets in passing from the first layer into the second, as the mean of the superlattice's two interfaces. For electrons it is the second layer's conduction edge less the first's, and for holes the first layer's valence edge less the second's.", "barriers_eV": {"HSE06": {"electrons": -0.491, "holes": 0.771}, "HSE06 with spin–orbit coupling": {"electrons": -0.491, "holes": 0.793}}, "alignment_as_calculated": "of type II, with electrons in the second layer and holes in the first, whose edges lie 1.47 eV apart, though its smaller barrier is near enough to zero for the method's error to change the type", "first_layer": {"material": "Al0.9375Ga0.0625As", "cell": "one special quasirandom structure of 32 atoms", "unstrained_a_by_Vegards_law_A": 5.665, "mean_strain_in_plane_percent": -0.25, "strain_along_growth_axis_percent": 0.17, "mean_tensile_stress_in_plane_GPa": -0.4, "mean_bond_lengths_A": {"Al–As": 2.45, "Ga–As": 2.453}, "band_gap_eV": {"HSE06": 2.058, "HSE06 with spin–orbit coupling": 1.964}, "HSE06_valleys_above_conduction_edge_eV": {"X": [0.01, 0.01, 0.0], "Δ": [0.15, 0.15, 0.13], "L": [0.78, 0.78, 0.74, 0.74], "Γ": [0.74]}, "splitting_of_top_two_valence_bands_from_its_parents_under_this_strain_eV": 0.021, "small_cells_own_highest_level_above_the_valence_edge_eV": -0.002, "structure_before_relaxing": {"cell_A": [[7.992, 0.0, 0.0], [0.0, 11.302, 0.0], [0.0, 0.0, 8.023]], "symbols": ["Al", "As", "Al", "As", "Al", "As", "Al", "As", "Al", "As", "Al", "As", "Al", "As", "Al", "As", "Al", "As", "Al", "As", "Al", "As", "Al", "As", "Al", "As", "Al", "As", "Al", "As", "Ga", "As"], "positions_A": [[0.0, 0.0, 1.003], [0.0, 1.413, 3.009], [1.998, 2.826, 3.009], [1.998, 4.238, 1.003], [0.0, 0.0, 5.015], [0.0, 1.413, 7.02], [1.998, 2.826, 7.02], [1.998, 4.238, 5.015], [0.0, 5.651, 1.003], [0.0, 7.064, 3.009], [1.998, 8.476, 3.009], [1.998, 9.889, 1.003], [0.0, 5.651, 5.015], [0.0, 7.064, 7.02], [1.998, 8.476, 7.02], [1.998, 9.889, 5.015], [3.996, 0.0, 1.003], [3.996, 1.413, 3.009], [5.994, 2.826, 3.009], [5.994, 4.238, 1.003], [3.996, 0.0, 5.015], [3.996, 1.413, 7.02], [5.994, 2.826, 7.02], [5.994, 4.238, 5.015], [3.996, 5.651, 1.003], [3.996, 7.064, 3.009], [5.994, 8.476, 3.009], [5.994, 9.889, 1.003], [3.996, 5.651, 5.015], [3.996, 7.064, 7.02], [5.994, 8.476, 7.02], [5.994, 9.889, 5.015]]}, "structure_after_relaxing": {"cell_A": [[7.992, 0.0, 0.0], [0.0, 11.302, 0.0], [0.0, 0.0, 8.025]], "symbols": ["Al", "As", "Al", "As", "Al", "As", "Al", "As", "Al", "As", "Al", "As", "Al", "As", "Al", "As", "Al", "As", "Al", "As", "Al", "As", "Al", "As", "Al", "As", "Al", "As", "Al", "As", "Ga", "As"], "positions_A": [[0.001, 0.001, 1.002], [-0.001, 1.41, 3.009], [1.998, 2.827, 3.009], [1.998, 4.238, 1.002], [0.001, 0.001, 5.017], [-0.0, 1.412, 7.022], [1.998, 2.827, 7.022], [1.998, 4.238, 5.017], [-0.002, 5.653, 1.004], [0.0, 7.062, 3.009], [1.998, 8.478, 3.009], [1.998, 9.888, 1.004], [-0.002, 5.653, 5.015], [0.003, 7.061, 7.022], [1.998, 8.481, 7.022], [1.998, 9.888, 5.015], [3.995, 0.001, 1.002], [3.997, 1.41, 3.009], [5.994, 2.827, 3.009], [5.994, 4.237, 1.003], [3.995, 0.001, 5.017], [3.996, 1.412, 7.022], [5.994, 2.827, 7.022], [5.994, 4.237, 5.016], [3.997, 5.653, 1.004], [3.995, 7.062, 3.009], [5.994, 8.475, 3.009], [5.994, 9.889, 1.006], [3.997, 5.653, 5.015], [3.993, 7.061, 7.022], [5.994, 8.477, 7.022], [5.994, 9.889, 5.013]]}}, "second_layer": {"material": "Zn0.625Cd0.375S0.5625Se0.4375", "cell": "one special quasirandom structure of 32 atoms", "unstrained_a_by_Vegards_law_A": 5.672, "mean_strain_in_plane_percent": -0.37, "strain_along_growth_axis_percent": 0.3, "mean_tensile_stress_in_plane_GPa": -0.2, "mean_bond_lengths_A": {"Cd–S": 2.522, "Cd–Se": 2.614, "Zn–S": 2.351, "Zn–Se": 2.449}, "band_gap_eV": {"HSE06": 2.338, "HSE06 with spin–orbit coupling": 2.267}, "HSE06_valleys_above_conduction_edge_eV": {"Γ": [0.0], "L": [1.53, 1.54, 1.47, 1.49], "X": [1.73, 1.73, 1.65], "Δ": [1.86, 1.86, 1.8]}, "splitting_of_top_two_valence_bands_from_its_parents_under_this_strain_eV": 0.022, "small_cells_own_highest_level_above_the_valence_edge_eV": 0.066, "structure_before_relaxing": {"cell_A": [[7.992, 0.0, 0.0], [0.0, 11.302, 0.0], [0.0, 0.0, 8.039]], "symbols": ["Zn", "S", "Cd", "Se", "Zn", "Se", "Cd", "S", "Cd", "S", "Zn", "S", "Cd", "S", "Cd", "S", "Zn", "Se", "Zn", "Se", "Zn", "Se", "Cd", "S", "Zn", "S", "Zn", "Se", "Zn", "Se", "Zn", "S"], "positions_A": [[0.0, 0.0, 1.005], [0.0, 1.413, 3.015], [1.998, 2.826, 3.015], [1.998, 4.238, 1.005], [0.0, 0.0, 5.025], [0.0, 1.413, 7.034], [1.998, 2.826, 7.034], [1.998, 4.238, 5.025], [0.0, 5.651, 1.005], [0.0, 7.064, 3.015], [1.998, 8.476, 3.015], [1.998, 9.889, 1.005], [0.0, 5.651, 5.025], [0.0, 7.064, 7.034], [1.998, 8.476, 7.034], [1.998, 9.889, 5.025], [3.996, 0.0, 1.005], [3.996, 1.413, 3.015], [5.994, 2.826, 3.015], [5.994, 4.238, 1.005], [3.996, 0.0, 5.025], [3.996, 1.413, 7.034], [5.994, 2.826, 7.034], [5.994, 4.238, 5.025], [3.996, 5.651, 1.005], [3.996, 7.064, 3.015], [5.994, 8.476, 3.015], [5.994, 9.889, 1.005], [3.996, 5.651, 5.025], [3.996, 7.064, 7.034], [5.994, 8.476, 7.034], [5.994, 9.889, 5.025]]}, "structure_after_relaxing": {"cell_A": [[7.992, 0.0, 0.0], [0.0, 11.302, 0.0], [0.0, 0.0, 8.045]], "symbols": ["Zn", "S", "Cd", "Se", "Zn", "Se", "Cd", "S", "Cd", "S", "Zn", "S", "Cd", "S", "Cd", "S", "Zn", "Se", "Zn", "Se", "Zn", "Se", "Cd", "S", "Zn", "S", "Zn", "Se", "Zn", "Se", "Zn", "S"], "positions_A": [[0.019, -0.06, 1.121], [-0.122, 1.295, 3.051], [1.947, 2.753, 3.075], [2.077, 4.378, 1.029], [-0.035, -0.135, 4.924], [0.011, 1.168, 7.02], [2.029, 2.836, 6.972], [2.098, 4.385, 4.994], [-0.057, 5.867, 1.037], [0.013, 7.343, 3.059], [2.035, 8.529, 3.03], [1.988, 9.94, 1.159], [-0.039, 5.717, 4.981], [-0.087, 7.229, 6.989], [2.019, 8.609, 7.038], [1.991, 9.942, 4.882], [3.966, -0.125, 1.062], [4.095, 1.272, 3.047], [6.025, 2.749, 3.08], [5.908, 4.231, 1.142], [4.024, -0.202, 4.979], [3.984, 1.118, 7.02], [5.963, 2.821, 6.979], [5.896, 4.24, 4.881], [4.038, 5.804, 1.123], [3.994, 7.154, 3.052], [5.963, 8.48, 3.083], [5.997, 9.821, 1.026], [4.027, 5.681, 4.912], [4.115, 7.013, 7.01], [6.02, 8.544, 6.967], [5.996, 9.83, 5.003]]}}, "superlattice_before_relaxing": {"cell_A": [[7.992, 0.0, 0.0], [0.0, 11.302, 0.0], [0.0, 0.0, 32.141]], "symbols": ["Al", "As", "Al", "As", "Al", "As", "Al", "As", "Al", "As", "Al", "As", "Al", "As", "Al", "As", "Al", "As", "Al", "As", "Al", "As", "Al", "As", "Al", "As", "Al", "As", "Al", "As", "Ga", "As", "Al", "As", "Al", "As", "Al", "As", "Al", "As", "Al", "As", "Al", "As", "Al", "As", "Al", "As", "Al", "As", "Al", "As", "Al", "As", "Al", "As", "Al", "As", "Al", "As", "Al", "As", "Ga", "As", "Zn", "S", "Cd", "Se", "Zn", "Se", "Cd", "S", "Cd", "S", "Zn", "S", "Cd", "S", "Cd", "S", "Zn", "Se", "Zn", "Se", "Zn", "Se", "Cd", "S", "Zn", "S", "Zn", "Se", "Zn", "Se", "Zn", "S", "Zn", "S", "Cd", "Se", "Zn", "Se", "Cd", "S", "Cd", "S", "Zn", "S", "Cd", "S", "Cd", "S", "Zn", "Se", "Zn", "Se", "Zn", "Se", "Cd", "S", "Zn", "S", "Zn", "Se", "Zn", "Se", "Zn", "S"], "positions_A": [[0.001, 0.001, 1.002], [7.991, 1.41, 3.009], [1.998, 2.827, 3.009], [1.998, 4.238, 1.002], [0.001, 0.001, 5.017], [7.992, 1.412, 7.022], [1.998, 2.827, 7.022], [1.998, 4.238, 5.017], [7.99, 5.653, 1.004], [0.0, 7.062, 3.009], [1.998, 8.478, 3.009], [1.998, 9.888, 1.004], [7.99, 5.653, 5.015], [0.003, 7.061, 7.022], [1.998, 8.481, 7.022], [1.998, 9.888, 5.015], [3.995, 0.001, 1.002], [3.997, 1.41, 3.009], [5.994, 2.827, 3.009], [5.994, 4.237, 1.003], [3.995, 0.001, 5.017], [3.996, 1.412, 7.022], [5.994, 2.827, 7.022], [5.994, 4.237, 5.016], [3.997, 5.653, 1.004], [3.995, 7.062, 3.009], [5.994, 8.475, 3.009], [5.994, 9.889, 1.006], [3.997, 5.653, 5.015], [3.993, 7.061, 7.022], [5.994, 8.477, 7.022], [5.994, 9.889, 5.013], [0.001, 0.001, 9.027], [7.991, 1.41, 11.034], [1.998, 2.827, 11.034], [1.998, 4.238, 9.027], [0.001, 0.001, 13.042], [7.992, 1.412, 15.047], [1.998, 2.827, 15.047], [1.998, 4.238, 13.042], [7.99, 5.653, 9.029], [0.0, 7.062, 11.034], [1.998, 8.478, 11.034], [1.998, 9.888, 9.029], [7.99, 5.653, 13.04], [0.003, 7.061, 15.047], [1.998, 8.481, 15.047], [1.998, 9.888, 13.04], [3.995, 0.001, 9.027], [3.997, 1.41, 11.034], [5.994, 2.827, 11.034], [5.994, 4.237, 9.028], [3.995, 0.001, 13.042], [3.996, 1.412, 15.047], [5.994, 2.827, 15.047], [5.994, 4.237, 13.041], [3.997, 5.653, 9.029], [3.995, 7.062, 11.034], [5.994, 8.475, 11.035], [5.994, 9.889, 9.031], [3.997, 5.653, 13.04], [3.993, 7.061, 15.047], [5.994, 8.477, 15.047], [5.994, 9.889, 13.038], [0.019, 11.242, 17.171], [7.87, 1.295, 19.101], [1.947, 2.753, 19.125], [2.077, 4.378, 17.079], [7.957, 11.167, 20.974], [0.011, 1.168, 23.071], [2.029, 2.836, 23.022], [2.098, 4.385, 21.044], [7.935, 5.867, 17.087], [0.013, 7.343, 19.109], [2.035, 8.529, 19.08], [1.988, 9.94, 17.21], [7.953, 5.717, 21.031], [7.904, 7.229, 23.039], [2.019, 8.609, 23.088], [1.991, 9.942, 20.932], [3.966, 11.177, 17.112], [4.095, 1.272, 19.098], [6.025, 2.749, 19.13], [5.908, 4.231, 17.192], [4.024, 11.1, 21.029], [3.984, 1.118, 23.07], [5.963, 2.821, 23.03], [5.896, 4.24, 20.931], [4.038, 5.804, 17.173], [3.994, 7.154, 19.102], [5.963, 8.48, 19.133], [5.997, 9.821, 17.076], [4.027, 5.681, 20.962], [4.115, 7.013, 23.06], [6.02, 8.544, 23.017], [5.996, 9.83, 21.053], [0.019, 11.242, 25.216], [7.87, 1.295, 27.147], [1.947, 2.753, 27.171], [2.077, 4.378, 25.125], [7.957, 11.167, 29.019], [0.011, 1.168, 31.116], [2.029, 2.836, 31.068], [2.098, 4.385, 29.09], [7.935, 5.867, 25.133], [0.013, 7.343, 27.154], [2.035, 8.529, 27.125], [1.988, 9.94, 25.255], [7.953, 5.717, 29.077], [7.904, 7.229, 31.085], [2.019, 8.609, 31.134], [1.991, 9.942, 28.977], [3.966, 11.177, 25.157], [4.095, 1.272, 27.143], [6.025, 2.749, 27.176], [5.908, 4.231, 25.238], [4.024, 11.1, 29.075], [3.984, 1.118, 31.116], [5.963, 2.821, 31.075], [5.896, 4.24, 28.976], [4.038, 5.804, 25.218], [3.994, 7.154, 27.147], [5.963, 8.48, 27.179], [5.997, 9.821, 25.121], [4.027, 5.681, 29.008], [4.115, 7.013, 31.106], [6.02, 8.544, 31.062], [5.996, 9.83, 29.098]]}, "superlattice_after_relaxing": {"cell_A": [[7.992, 0.0, 0.0], [0.0, 11.302, 0.0], [0.0, 0.0, 32.141]], "symbols": ["Al", "As", "Al", "As", "Al", "As", "Al", "As", "Al", "As", "Al", "As", "Al", "As", "Al", "As", "Al", "As", "Al", "As", "Al", "As", "Al", "As", "Al", "As", "Al", "As", "Al", "As", "Ga", "As", "Al", "As", "Al", "As", "Al", "As", "Al", "As", "Al", "As", "Al", "As", "Al", "As", "Al", "As", "Al", "As", "Al", "As", "Al", "As", "Al", "As", "Al", "As", "Al", "As", "Al", "As", "Ga", "As", "Zn", "S", "Cd", "Se", "Zn", "Se", "Cd", "S", "Cd", "S", "Zn", "S", "Cd", "S", "Cd", "S", "Zn", "Se", "Zn", "Se", "Zn", "Se", "Cd", "S", "Zn", "S", "Zn", "Se", "Zn", "Se", "Zn", "S", "Zn", "S", "Cd", "Se", "Zn", "Se", "Cd", "S", "Cd", "S", "Zn", "S", "Cd", "S", "Cd", "S", "Zn", "Se", "Zn", "Se", "Zn", "Se", "Cd", "S", "Zn", "S", "Zn", "Se", "Zn", "Se", "Zn", "S"], "positions_A": [[-0.022, 0.032, 1.033], [7.985, 1.53, 2.986], [1.991, 2.957, 3.033], [1.979, 4.424, 1.089], [0.001, 0.13, 5.02], [7.992, 1.527, 7.042], [1.998, 2.943, 7.055], [1.998, 4.344, 5.053], [7.965, 5.792, 1.052], [-0.003, 7.192, 3.05], [1.995, 8.594, 3.089], [1.993, 10.003, 1.123], [7.991, 5.76, 5.035], [0.004, 7.187, 7.026], [1.999, 8.607, 7.068], [2.0, 10.02, 5.073], [4.015, 0.017, 1.067], [3.999, 1.541, 2.992], [5.997, 2.952, 3.058], [6.001, 4.376, 1.09], [3.993, 0.136, 5.019], [3.996, 1.53, 7.035], [5.993, 2.943, 7.069], [5.992, 4.35, 5.067], [4.009, 5.743, 1.044], [3.997, 7.19, 3.023], [5.995, 8.598, 3.048], [5.995, 9.918, 1.002], [3.995, 5.766, 5.029], [3.992, 7.18, 7.038], [5.992, 8.603, 7.038], [5.99, 10.025, 5.035], [0.0, 0.118, 9.053], [7.99, 1.531, 11.063], [1.996, 2.949, 11.047], [1.997, 4.363, 9.047], [0.01, 0.132, 13.085], [8.005, 1.467, 15.137], [2.012, 2.859, 15.018], [1.998, 4.338, 13.067], [7.99, 5.776, 9.023], [-0.001, 7.17, 11.025], [1.998, 8.585, 11.083], [1.999, 10.004, 9.08], [7.996, 5.762, 13.024], [0.024, 7.251, 14.933], [2.019, 8.619, 15.082], [2.009, 10.021, 13.077], [3.996, 0.118, 9.037], [3.999, 1.546, 11.027], [5.998, 2.956, 11.08], [5.996, 4.359, 9.069], [3.991, 0.138, 13.024], [3.988, 1.446, 15.069], [5.984, 2.836, 15.066], [5.994, 4.341, 13.117], [3.999, 5.775, 9.051], [3.998, 7.169, 11.071], [5.995, 8.587, 11.051], [5.993, 10.005, 9.052], [3.991, 5.765, 13.087], [3.981, 7.158, 15.101], [5.976, 8.536, 14.952], [5.989, 10.038, 13.03], [0.024, 11.276, 17.058], [7.877, 1.167, 19.111], [1.959, 2.607, 19.099], [2.095, 4.216, 17.019], [7.959, 11.03, 20.968], [0.015, 1.045, 23.047], [2.034, 2.72, 22.984], [2.096, 4.266, 20.996], [7.947, 5.758, 16.994], [0.012, 7.215, 19.058], [2.032, 8.413, 18.987], [1.993, 9.844, 17.058], [7.954, 5.611, 21.005], [7.906, 7.089, 23.039], [2.021, 8.475, 23.035], [1.992, 9.804, 20.865], [3.956, 11.227, 16.949], [4.094, 1.122, 19.088], [6.021, 2.601, 19.094], [5.897, 4.109, 17.14], [4.025, 10.963, 21.024], [3.982, 0.986, 23.06], [5.962, 2.695, 22.973], [5.9, 4.122, 20.874], [4.029, 5.764, 17.075], [3.994, 7.035, 19.07], [5.966, 8.369, 19.085], [5.994, 9.818, 17.072], [4.027, 5.563, 20.923], [4.116, 6.879, 23.03], [6.022, 8.407, 22.99], [5.998, 9.692, 21.03], [0.018, 11.106, 25.181], [7.873, 1.153, 27.116], [1.952, 2.614, 27.158], [2.076, 4.242, 25.106], [7.955, 11.022, 28.988], [0.001, 1.157, 31.01], [2.018, 2.873, 31.193], [2.096, 4.257, 29.069], [7.935, 5.738, 25.151], [0.014, 7.21, 27.188], [2.033, 8.407, 27.108], [1.984, 9.797, 25.219], [7.955, 5.595, 29.127], [7.882, 7.015, 31.249], [1.984, 8.513, 31.175], [1.989, 9.8, 28.972], [3.965, 11.037, 25.151], [4.098, 1.122, 27.145], [6.027, 2.609, 27.138], [5.909, 4.092, 25.196], [4.029, 10.957, 29.09], [3.996, 1.128, 31.063], [5.975, 2.883, 31.14], [5.903, 4.125, 28.915], [4.038, 5.668, 25.185], [3.994, 7.031, 27.111], [5.965, 8.357, 27.176], [5.999, 9.682, 25.104], [4.027, 5.532, 28.944], [4.105, 6.916, 31.036], [6.024, 8.491, 31.186], [6.006, 9.676, 29.122]]}, "run_times": ["r²SCAN+rVV10 relaxation of a strained layer in VASP, 2 runs (32 atoms): 489 to 1,878 s each on 16 vCPUs (AMD EPYC).", "r²SCAN and HSE06 levels of a strained layer in VASP, 2 runs (32 atoms): 595 to 2,107 s each on 16 vCPUs (AMD EPYC).", "r²SCAN levels of a strained layer, without and with spin–orbit coupling, in VASP, 2 runs (32 atoms): 236 to 704 s each on 16 vCPUs (AMD EPYC).", "r²SCAN relaxation of the superlattice in VASP (128 atoms): 3,122 s on 60 vCPUs (AMD EPYC)."]}